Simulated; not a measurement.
{"formula": "LaSeF", "space_group": "P6_3/mmc", "property": "point defect", "of": {"defect": "interstitial F"}, "method": {"name": "r²SCAN supercell at one k-point, searched from several starting structures in PBEsol, relaxed in VASP, given its energies by single points in our DFT code, corrected for its size, and set against HSE06's band edges", "program": "VASP 6.6.1 for the supercells' structures, with our DFT code for their energies, our DFT code for the band edges and the permittivity, and pydefect 0.10.1 for the correction", "known_error": "This sort of defect wasn't checked systematically, but donors' levels deeper than 0.1 eV were 0.4 eV from measured ones on average, and anion vacancies' 0.6 eV, and localised holes were up to 0.8 eV too deep; formation energies were 0.5 eV off for Schottky and Frenkel pairs, nearly all in halides, and a like calculation of neutral oxygen vacancies was 0.8 eV off. All those tests but the oxygen vacancies' had VASP's energies for the supercells, and not our DFT code's. The cells weren't relaxed again in our DFT code, which would usually change the energies only slightly. A capture's relaxation and emission peak are more sensitive to that."}, "notes": ["Charges from +1 to −1 were calculated, in a supercell of 48 atoms whose images lie 11.0 Å apart. There, at one mean-value k-point, away from Γ, VASP relaxed nine defect structures with PBEsol, and then, with r²SCAN, the best at each charge that the defect held. A relaxation stops, often at its first step in the second functional, once it is predicted to gain under 4 meV more in the first or 8 meV in the second, and that gain is counted. One that runs out of steps may have up to 50 meV left. The size correction (after Kumagai and Oba) uses a static permittivity of 18 to 21 by axis.", "F₂ is taken as no richer than at 1000 K and 1 bar, and all else is at 0 K.", "The remaining notes are on the crystal's structure and ground state.", "The gap in r²SCAN is typically 20 to 30% too narrow, by our tests."], "caution": "Some of these results are doubtful; see the notes after them.", "structure": {"cell": {"a": 4.223, "c": 8.247}, "sites": [["La", "2c", "1/3", "2/3", 0.25], ["Se", "2a", 0, 0, 0], ["F", "2d", "1/3", "2/3", 0.75]], "relaxed_in": "r²SCAN", "starting_structure": "a calculated one from the Materials Project"}, "values": {"host_band_gap_eV": 2.63, "stable_charges": [1, 0, -1], "transition_levels": [{"charges": "+1/0", "above_valence_band_eV": null, "below_conduction_band_eV": null}, {"charges": "0/-1", "above_valence_band_eV": 0.91, "below_conduction_band_eV": 1.71, "kind": "hole localised at the defect"}], "formation_energy_with_fermi_level_at_valence_band_top_eV": {"+1": 2.19, "0": 2.78, "-1": 3.69}, "formation_energy_with_fermi_level_in_mid_gap_eV": 2.38, "growth_for_these_energies": {"favours_the_defect": "most", "chemical_potentials_from_elements_at_0_K_eV": {"F": -4.13}, "in_equilibrium_with": ["solid La₂SeF₄ (structure by analogy)", "solid LaSe₂ from the Materials Project"]}, "opposite_growth": {"chemical_potentials_from_elements_at_0_K_eV": {"F": -5.53}, "in_equilibrium_with": ["solid LaSe from the Materials Project"], "adds_to_formation_energy_eV": 1.4}, "unpaired_electrons": {"+1": 0, "0": 1, "-1": 0}, "capture_of_a_carrier": {"charge_before": 0, "captures": "electron", "zero_phonon_line_eV": 1.71, "relaxation_energy_eV": 0.72, "mean_phonon_energy_meV": 37, "huang_rhys_factor": 19.4, "classical_barrier_to_nonradiative_capture_eV": 0.35, "emission_peak_if_radiative_eV": 1.0, "emission_width_at_300_K_eV": 0.49}}, "ground_state": {"method": "r²SCAN", "program": "our DFT code", "energy_above_hull_meV_per_atom": 0, "magnetic_order": "none"}, "notes_on_the_results": {"notes": ["Aligned by the mean electrostatic potential, HSE06's valence-band top lies 0.30 eV below r²SCAN's, and its conduction-band bottom 0.17 eV above r²SCAN's, whose gap is 2.16 eV with the supercell's settings. Unless it is said below, a deep level stays put while those edges move, so its depth changes by that edge's shift.", "The formation energies and levels are from single points in our DFT code with r²SCAN, at the same k-point, on the structures that VASP relaxed: the perfect cell's and the defect's at charges of +1, 0 and −1, and also as the trapped hole distorts it. The elements' energies are our DFT code's too, as the chemical potentials are. The structures, the spins, the orbitals that decide which states count and the relaxation that follows a capture are VASP's. So are r²SCAN's own gap and band edges above.", "The level (+1/0) isn't settled, since if the localised hole comes out too deep, it comes out too near the valence band. The crossing (+1/−1) doesn't depend on that, and lies 0.75 eV above the valence-band top. At the level (0/−1) the hole is localised on a single Se (one with 6 La neighbours). Its energy is taken from the orbital that it empties, in the distorted cell with that orbital filled, since r²SCAN would spread it out, and moves with the valence-band top from r²SCAN to HSE06.", "At a charge of −1, it has 3 La at 2.38 to 2.41 Å, 3 F at 2.45 to 2.49 Å and 2 Se at 2.56 Å. At a charge of +1, it has 1 Se at 1.95 Å and 1 F at 2.35 Å, and one Se atom has moved 0.9 Å away from it. At a charge of 0 the defect has the localised hole. 48% of its orbital is on one Se, with 18% on one F nearby. The Se's 6 bonds to La, of 2.94 to 3.54 Å, lengthen by between 0.06 and 0.10 Å. Farther out, one F at 2.56 Å moves most, by 0.26 Å inwards.", "From its element at 0 K, whatever else that would form, it costs 4.13 eV less.", "At a charge of 0 the defect can capture an electron from the conduction-band bottom, which frees 1.71 eV. The atoms then move, by 3.4 amu^½ Å in mass-weighted distance, and give 0.72 eV to phonons, so the emission peaks at 1.00 eV. Of that relaxation, 0.21 eV is the correction for the cell's size, mostly for the ions' polarisation beyond it. The motion and its forces are only those within the cell. By the forces that set off that motion, the phonons' mean energy is 37 meV, and so the Huang–Rhys factor is 19. That makes the band 0.38 eV wide at half its height in the cold, and 0.49 eV at 300 K. The two states' parabolas cross 0.35 eV up, which is the classical barrier to capture without light. Any error in HSE06's gap passes into these energies. Stiff modes rule the phonons' mean energy, so the Huang–Rhys factor is a lower bound. In our tests in GaN, this method's emission peaks were 0.15 to 0.9 eV too low.", "Much of the conduction-band bottom lies on La, whose 4f levels r²SCAN misplaces, so the defect's levels are less sure than usual.", "These numbers aren't settled, and are only for information. Counted from the valence-band top, the runs put the level (+1/0) at 0.58 eV.", "The charge 0 is stable by only 0.17 eV, which is within this method's error, so it may not be stable at all. Only its likeliest places were calculated, so a lower one may have been missed. Only the nearest neighbours are listed, so longer bonds may be left out. HSE06 often makes so wide a gap too narrow, by a few tenths of an eV or, in the widest, by over 2 eV, so levels may lie further from one edge or both than is given, and one just inside the true gap may be missed. The edges' error also passes into the formation energies of charged states, and of those with a shallow or localised carrier.", "The remaining notes are on the crystal's structure and ground state.", "Only estimates put some other structures of this formula higher, so one may still be lower. They rest partly on a stored DFT result in our DFT code's r²SCAN+D4, shifted by a fit to the scale of our DFT code's r²SCAN, and partly on structures that a learned potential relaxed, and DFT didn't."]}, "run_times": {"this_property": ["Our DFT code, r²SCAN single point, 6 runs: from 6 s (6 atoms, 108 k-points) to 1.9 min (49 atoms, 1 k-point, spin-polarised) on 4 vCPUs, summing to 4.8 min.", "Our DFT code, HSE06 single point (6 atoms, 108 k-points): 20 s on 16 vCPUs (AMD EPYC).", "Our DFT code, r²SCAN single point with band energies, 2 runs (6 atoms, 196 k-points): 4 s (bands at 18 k-points) and 6 s (bands at 4 k-points) on 4 vCPUs.", "Our DFT code, r²SCAN DFPT Γ-point phonons, permittivity and Born charges with their ground state (6 atoms, 196 k-points, further k-points of its own for the field's response): 24 s on 16 vCPUs (AMD EPYC).", "pydefect, finite-size charge corrections, 17 runs: 2 to 4 s each on 4 vCPUs, summing to 43 s.", "Its runs, timed or not, include those on the perfect crystal, and any on an element, but not those behind its hull of competing phases."]}}